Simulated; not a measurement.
{"material": "ScAg₄ on Si(111)", "family": "metallic compounds on silicon and germanium", "design": {"semiconductor": "Si", "face": "(111)", "contact": "ScAg4"}, "name": "ScAg₄ on Si(111)", "semiconductor": "Si", "semiconductor_face": "(111)", "contact": "ScAg4", "contact_structure": "relaxed from COD 2105374", "contact_space_group": "I4/m", "spin": "none, so any magnetic order is left out", "terminating_element": null, "segregated_element": null, "method": "Periodic cells of alternating semiconductor and contact, each with two interfaces and its own orientation of the contact, which takes the strain. The learned potential PET-MAD chose each cell's endings and arrangement. Our DFT code then relaxed all but the semiconductor's middle in r²SCAN (PAW, 480 eV). A barrier joins r²SCAN's Fermi level to the bulk's HSE06 band edges through the electrostatic potential in that middle, with spin–orbit coupling in the valence edge. It and the interface energy are means of the cell's two interfaces. The interface energy is against the bulk semiconductor and the strained contact, whose strain energy is the learned potential's, at the chemical potentials given, which are in the middle of any range that is left free, and against the pure element for any added atoms. That with no reservoir has each cell at the potentials that favour it least, of those that the two crystals allow. A relaxation has settled once its forces are under 0.12 eV/Å and the next step promises under 0.03 eV, or once they are under 0.35 eV/Å and two steps have gained under 0.03 eV.", "check_against_measurements": {"summary": "This method failed its comparison with measurements on such contacts. Against published barriers of 12 compound contacts on Si and Ge, half of them sputtered nitrides and most with one reading, it was 0.30 eV off (root mean square). The difference between two contacts was 0.36 eV off, which is worse than the 0.26 eV of predicting none, and had the right sign in only 7 of 18 pairs that differ by 0.2 eV or more. Three of the nitrides, including the worst miss, had an amorphous layer at the interface, which the calculation lacks, but it fails without them too. SiGe and interface energies are unchecked. So these values are this method's, and aren't known to be a real contact's.", "properties": {}}, "notes": ["every interface is clean and at 0 K; the search lets the outer 3 to 4 Å of each crystal mix, which for a reactive metal can take up most or all of the contact, as that may be only 11 Å thick", "the search is short and can miss the lowest arrangement, and the barriers have no image lowering or band bending", "the k-mesh is shifted to leave out the zone's centre, so states at a band's very edge aren't sampled; a negative barrier means that the Fermi level lies in the band, and its size is rough", "VASP supplied the band edges' small steps from the k-mesh to the true extrema, and the spin–orbit shift"], "electron_barrier_eV": 0.19, "hole_barrier_eV": 0.93, "hse06_band_gap_eV": 1.12, "interface_energy_J_per_m2": 0.38, "interface_energy_with_no_reservoir_J_per_m2": 0.71, "values_are": "means over the cells", "cells_without_a_result": 0, "barrier_standard_error_eV": 0.07, "barrier_standard_error_is": "from the 0.14 eV by which such a contact's cells usually scatter", "chemical_potentials_against_the_elements_eV": {"Si": 0.0, "Sc": -0.49, "Ag": -0.12}, "cells": [{"contact_face": "(101)", "contact_strains_percent": [0.9, -0.8], "area_angstrom2": 51.3, "formula": "Ag32Sc14Si60", "electron_barrier_eV": 0.14, "hole_barrier_eV": 0.98, "interface_energy_J_per_m2": 0.35, "depth_of_the_deepest_atom_whose_bonding_differs_from_the_bulks_angstrom": 3.9, "k_mesh": [4, 4, 1], "largest_force_eV_per_angstrom": 0.093, "relaxation_settled": true, "thickest_mixed_layer_angstrom": 1.3, "contact_atoms": 46, "contact_atoms_over_3.6_angstrom_from_the_semiconductors": 31, "structure_from_the_learned_potential": {"lattice_angstrom": [[0.0, 6.662, 0.0], [-7.693, 0.0, 0.0], [-0.859, -0.382, 39.689]], "species": ["Ag", "Ag", "Ag", "Ag", "Ag", "Ag", "Ag", "Ag", "Sc", "Sc", "Sc", "Sc", "Si", "Si", "Si", "Si", "Si", "Si", "Si", "Si", "Si", "Si", "Si", "Si", "Si", "Si", "Si", "Si", "Si", "Si", "Si", "Si", "Si", "Si", "Si", "Si", "Si", "Si", "Si", "Si", "Si", "Si", "Si", "Si", "Si", "Si", "Si", "Si", "Si", "Si", "Si", "Si", "Si", "Si", "Si", "Si", "Si", "Si", "Si", "Si", "Si", "Si", "Si", "Si", "Si", "Si", "Si", "Si", "Sc", "Sc", "Si", "Si", "Si", "Si", "Sc", "Sc", "Ag", "Ag", "Ag", "Ag", "Ag", "Ag", "Ag", "Ag", "Sc", "Sc", "Ag", "Ag", "Ag", "Ag", "Ag", "Ag", "Ag", "Ag", "Sc", "Sc", "Ag", "Ag", "Ag", "Ag", "Ag", "Ag", "Ag", "Ag", "Sc", "Sc"], "cartesian_positions_angstrom": [[-5.565, 3.502, -16.674], [-1.649, 0.11, -16.447], [-2.811, 4.277, -15.955], [-6.506, 0.809, -15.836], [-3.812, 1.738, -15.432], [-0.073, 4.628, -15.275], [-0.935, 2.063, -14.525], [-5.101, 5.397, -14.477], [-5.854, 2.825, -13.565], [-7.639, 6.481, -13.236], [-2.533, 3.753, -13.223], [-3.264, 0.306, -13.228], [-5.577, 5.481, -11.672], [-0.115, 2.183, -11.632], [-3.932, 2.234, -11.385], [-1.827, 5.591, -11.328], [-5.87, 3.327, -10.648], [-7.538, 6.663, -10.581], [-1.946, 3.32, -10.561], [-3.805, 6.662, -10.542], [-5.799, 3.335, -8.278], [-7.646, 6.664, -8.238], [-1.926, 3.329, -8.221], [-3.84, 6.661, -8.208], [-3.865, 4.429, -7.474], [-1.899, 1.102, -7.469], [-7.694, 4.444, -7.461], [-5.752, 1.13, -7.453], [-5.77, 1.11, -5.104], [0.0, 4.442, -5.104], [-1.923, 1.11, -5.104], [-3.846, 4.442, -5.104], [-3.846, 2.221, -4.318], [-5.77, 5.552, -4.318], [0.0, 2.221, -4.318], [-1.923, 5.552, -4.318], [-3.846, 2.221, -1.963], [-5.77, 5.552, -1.963], [0.0, 2.221, -1.963], [-1.923, 5.552, -1.963], [-1.923, 3.331, -1.178], [-3.846, 6.662, -1.178], [-5.77, 3.331, -1.178], [0.0, 6.662, -1.178], [-1.923, 3.331, 1.178], [-3.846, 6.662, 1.178], [-5.77, 3.331, 1.178], [0.0, 6.662, 1.178], [0.0, 4.442, 1.963], [-1.923, 1.11, 1.963], [-3.846, 4.442, 1.963], [-5.77, 1.11, 1.963], [0.0, 4.442, 4.318], [-1.923, 1.11, 4.318], [-3.846, 4.442, 4.318], [-5.77, 1.11, 4.318], [-5.77, 5.552, 5.104], [0.0, 2.221, 5.104], [-1.923, 5.552, 5.104], [-3.846, 2.221, 5.104], [-5.632, 5.636, 7.396], [-1.83, 5.591, 7.471], [-0.023, 2.248, 7.457], [-3.874, 2.24, 7.517], [-5.881, 3.491, 8.197], [-1.948, 3.32, 8.307], [-7.501, 0.063, 8.313], [-3.762, -0.049, 8.453], [-5.138, 1.758, 10.135], [-1.523, 5.382, 10.143], [-6.588, 4.104, 10.471], [-2.87, 3.217, 10.614], [-6.884, 6.472, 10.691], [-2.824, 1.024, 11.331], [-4.366, 5.544, 11.434], [-0.425, 2.295, 11.787], [-5.336, 3.144, 12.66], [-1.238, 6.346, 12.799], [-2.517, 3.838, 13.235], [-6.287, 0.462, 13.282], [-3.576, 1.104, 13.855], [0.225, 4.363, 14.027], [-4.699, 5.127, 14.602], [-0.84, 1.774, 14.697], [-1.965, 5.722, 15.439], [-5.778, 2.42, 15.41], [-3.041, 3.071, 16.016], [-6.896, 6.406, 16.059], [-0.315, 3.743, 16.824], [-4.155, 0.43, 16.728], [-5.241, 4.439, 17.433], [-1.402, 1.087, 17.478], [-2.523, 5.091, 18.192], [-6.361, 1.763, 18.188], [0.228, 5.759, 18.871], [-3.603, 2.438, 18.82], [-0.868, 3.085, 19.596], [-4.716, 6.423, 19.532], [-5.823, 3.788, 20.254], [-1.989, 0.411, 20.292], [-3.065, 4.443, 20.973], [-6.926, 1.09, 20.976], [-0.349, 5.119, 21.695], [-4.19, 1.778, 21.56], [-5.269, 5.785, 22.375], [-1.483, 2.355, 22.355]]}, "structure_relaxed_in_r2scan": {"lattice_angstrom": [[0.0, 6.662, 0.0], [-7.693, 0.0, 0.0], [-0.862, -0.369, 39.642]], "species": ["Ag", "Ag", "Ag", "Ag", "Ag", "Ag", "Ag", "Ag", "Sc", "Sc", "Sc", "Sc", "Si", "Si", "Si", "Si", "Si", "Si", "Si", "Si", "Si", "Si", "Si", "Si", "Si", "Si", "Si", "Si", "Si", "Si", "Si", "Si", "Si", "Si", "Si", "Si", "Si", "Si", "Si", "Si", "Si", "Si", "Si", "Si", "Si", "Si", "Si", "Si", "Si", "Si", "Si", "Si", "Si", "Si", "Si", "Si", "Si", "Si", "Si", "Si", "Si", "Si", "Si", "Si", "Si", "Si", "Si", "Si", "Sc", "Sc", "Si", "Si", "Si", "Si", "Sc", "Sc", "Ag", "Ag", "Ag", "Ag", "Ag", "Ag", "Ag", "Ag", "Sc", "Sc", "Ag", "Ag", "Ag", "Ag", "Ag", "Ag", "Ag", "Ag", "Sc", "Sc", "Ag", "Ag", "Ag", "Ag", "Ag", "Ag", "Ag", "Ag", "Sc", "Sc"], "cartesian_positions_angstrom": [[-5.602, 3.538, -16.669], [-1.679, 0.083, -16.521], [-2.847, 4.26, -15.928], [-6.541, 0.842, -15.866], [-3.891, 1.735, -15.391], [-0.146, 4.624, -15.204], [-1.039, 1.99, -14.619], [-5.156, 5.426, -14.468], [-5.9, 2.867, -13.572], [-7.614, 6.566, -13.258], [-2.458, 3.683, -13.207], [-3.225, 0.251, -13.278], [-5.56, 5.461, -11.715], [-0.082, 2.167, -11.616], [-3.924, 2.22, -11.39], [-1.815, 5.611, -11.334], [-5.86, 3.334, -10.637], [-7.52, 6.657, -10.573], [-1.921, 3.315, -10.562], [-3.816, 6.643, -10.554], [-5.784, 3.346, -8.277], [-7.643, 6.661, -8.237], [-1.918, 3.335, -8.226], [-3.839, 6.663, -8.218], [-3.858, 4.434, -7.467], [-1.896, 1.103, -7.474], [-7.685, 4.443, -7.455], [-5.751, 1.134, -7.455], [-5.77, 1.11, -5.104], [0.0, 4.442, -5.104], [-1.923, 1.11, -5.104], [-3.846, 4.442, -5.104], [-3.846, 2.221, -4.318], [-5.77, 5.552, -4.318], [0.0, 2.221, -4.318], [-1.923, 5.552, -4.318], [-3.846, 2.221, -1.963], [-5.77, 5.552, -1.963], [0.0, 2.221, -1.963], [-1.923, 5.552, -1.963], [-1.923, 3.331, -1.178], [-3.846, 6.662, -1.178], [-5.77, 3.331, -1.178], [0.0, 6.662, -1.178], [-1.923, 3.331, 1.178], [-3.846, 6.662, 1.178], [-5.77, 3.331, 1.178], [0.0, 6.662, 1.178], [0.0, 4.442, 1.963], [-1.923, 1.11, 1.963], [-3.846, 4.442, 1.963], [-5.77, 1.11, 1.963], [0.0, 4.442, 4.318], [-1.923, 1.11, 4.318], [-3.846, 4.442, 4.318], [-5.77, 1.11, 4.318], [-5.77, 5.552, 5.104], [0.0, 2.221, 5.104], [-1.923, 5.552, 5.104], [-3.846, 2.221, 5.104], [-5.639, 5.631, 7.396], [-1.847, 5.608, 7.456], [-0.022, 2.26, 7.464], [-3.861, 2.21, 7.511], [-5.864, 3.481, 8.212], [-1.951, 3.333, 8.302], [-7.49, 0.071, 8.316], [-3.783, -0.081, 8.465], [-5.064, 1.766, 10.179], [-1.506, 5.414, 10.121], [-6.589, 4.085, 10.477], [-2.825, 3.235, 10.623], [-6.841, 6.446, 10.693], [-2.767, 1.055, 11.371], [-4.302, 5.54, 11.469], [-0.367, 2.284, 11.882], [-5.352, 3.147, 12.689], [-1.228, 6.338, 12.794], [-2.513, 3.83, 13.232], [-6.267, 0.446, 13.296], [-3.572, 1.104, 13.883], [0.216, 4.358, 14.06], [-4.699, 5.117, 14.623], [-0.849, 1.75, 14.74], [-1.968, 5.729, 15.456], [-5.778, 2.424, 15.423], [-3.029, 3.076, 16.036], [-6.89, 6.403, 16.078], [-0.298, 3.755, 16.832], [-4.148, 0.44, 16.735], [-5.235, 4.433, 17.439], [-1.404, 1.076, 17.488], [-2.526, 5.095, 18.187], [-6.358, 1.769, 18.184], [0.229, 5.772, 18.869], [-3.606, 2.452, 18.817], [-0.879, 3.099, 19.58], [-4.727, 6.443, 19.532], [-5.827, 3.805, 20.231], [-1.998, 0.426, 20.26], [-3.097, 4.44, 20.95], [-6.944, 1.105, 20.954], [-0.378, 5.124, 21.667], [-4.217, 1.782, 21.561], [-5.315, 5.802, 22.346], [-1.515, 2.378, 22.308]]}}, {"contact_face": "(100)", "contact_strains_percent": [0.9, -5.4], "area_angstrom2": 51.3, "formula": "Ag32Sc10Si64", "electron_barrier_eV": 0.14, "hole_barrier_eV": 0.98, "interface_energy_J_per_m2": 0.27, "k_mesh": [4, 4, 1], "largest_force_eV_per_angstrom": 0.034, "relaxation_settled": true, "thickest_mixed_layer_angstrom": 0.0, "contact_atoms": 42, "contact_atoms_over_3.6_angstrom_from_the_semiconductors": 30, "structure_from_the_learned_potential": {"lattice_angstrom": [[7.693, 0.0, 0.0], [-3.846, 6.662, 0.0], [3.82, -2.222, 39.635]], "species": ["Ag", "Ag", "Ag", "Ag", "Ag", "Ag", "Ag", "Ag", "Sc", "Sc", "Si", "Si", "Si", "Si", "Si", "Si", "Si", "Si", "Si", "Si", "Si", "Si", "Si", "Si", "Si", "Si", "Si", "Si", "Si", "Si", "Si", "Si", "Si", "Si", "Si", "Si", "Si", "Si", "Si", "Si", "Si", "Si", "Si", "Si", "Si", "Si", "Si", "Si", "Si", "Si", "Si", "Si", "Si", "Si", "Si", "Si", "Si", "Si", "Si", "Si", "Si", "Si", "Si", "Si", "Si", "Si", "Si", "Si", "Si", "Si", "Si", "Si", "Si", "Si", "Sc", "Sc", "Ag", "Ag", "Ag", "Ag", "Ag", "Ag", "Ag", "Ag", "Sc", "Sc", "Ag", "Ag", "Ag", "Ag", "Ag", "Ag", "Ag", "Ag", "Sc", "Sc", "Ag", "Ag", "Ag", "Ag", "Ag", "Ag", "Ag", "Ag", "Sc", "Sc"], "cartesian_positions_angstrom": [[-1.109, 3.798, -15.709], [0.814, 0.467, -15.708], [-0.324, 6.47, -15.044], [1.6, 3.14, -15.044], [2.315, 5.777, -14.189], [4.238, 2.444, -14.189], [-0.734, 1.795, -13.773], [-2.657, 5.124, -13.773], [1.963, 1.128, -12.897], [0.04, 4.46, -12.897], [2.034, 5.616, -11.577], [3.957, 2.284, -11.577], [-1.942, 5.534, -11.326], [-0.018, 2.203, -11.327], [3.914, 0.039, -10.666], [1.99, 3.37, -10.666], [5.775, 3.326, -10.52], [3.852, 6.658, -10.52], [1.927, 3.332, -8.285], [0.004, 6.663, -8.285], [-1.916, 3.332, -8.184], [-3.839, 6.663, -8.184], [0.018, 4.45, -7.472], [1.942, 1.119, -7.472], [5.762, 1.102, -7.454], [3.839, 4.433, -7.454], [1.923, 1.11, -5.104], [0.0, 4.442, -5.104], [5.77, 1.11, -5.104], [3.846, 4.442, -5.104], [3.846, 2.221, -4.318], [1.923, 5.552, -4.318], [0.0, 2.221, -4.318], [-1.923, 5.552, -4.318], [3.846, 2.221, -1.963], [1.923, 5.552, -1.963], [0.0, 2.221, -1.963], [-1.923, 5.552, -1.963], [-1.923, 3.331, -1.178], [-3.846, 6.662, -1.178], [1.923, 3.331, -1.178], [0.0, 6.662, -1.178], [-1.923, 3.331, 1.178], [-3.846, 6.662, 1.178], [1.923, 3.331, 1.178], [0.0, 6.662, 1.178], [0.0, 4.442, 1.963], [1.923, 1.11, 1.963], [3.846, 4.442, 1.963], [5.77, 1.11, 1.963], [0.0, 4.442, 4.318], [1.923, 1.11, 4.318], [3.846, 4.442, 4.318], [5.77, 1.11, 4.318], [1.923, 5.552, 5.104], [3.846, 2.221, 5.104], [-1.923, 5.552, 5.104], [0.0, 2.221, 5.104], [0.009, 2.227, 7.452], [-1.914, 5.558, 7.453], [1.906, 5.541, 7.471], [3.829, 2.21, 7.471], [3.84, 6.66, 8.182], [5.763, 3.329, 8.182], [-0.003, 6.66, 8.286], [1.92, 3.328, 8.286], [-1.927, 3.334, 10.517], [-0.003, 0.004, 10.517], [-0.069, 6.625, 10.666], [1.854, 3.294, 10.666], [3.866, 4.459, 11.319], [5.789, 1.127, 11.319], [-0.112, 4.379, 11.57], [1.812, 1.048, 11.57], [1.885, 5.534, 12.892], [3.808, 2.204, 12.892], [4.579, 4.873, 13.765], [6.502, 1.54, 13.765], [-0.395, 4.222, 14.186], [1.529, 0.892, 14.186], [4.17, 0.194, 15.037], [2.246, 3.526, 15.037], [4.954, 2.868, 15.7], [3.031, 6.2, 15.701], [-0.017, 2.219, 16.365], [-1.94, 5.55, 16.365], [0.757, 4.887, 17.08], [2.68, 1.556, 17.079], [5.382, 0.895, 17.766], [3.458, 4.226, 17.766], [0.362, 0.219, 18.447], [-1.561, 3.55, 18.447], [1.129, 2.882, 19.107], [-0.795, 6.213, 19.107], [1.91, 5.553, 19.814], [3.833, 2.222, 19.814], [6.537, 1.563, 20.519], [4.614, 4.894, 20.519], [-0.39, 4.227, 21.183], [1.534, 0.896, 21.183], [2.283, 3.55, 21.862], [4.206, 0.219, 21.862], [3.062, 6.22, 22.546], [4.985, 2.889, 22.546], [-0.009, 2.226, 23.264], [-1.933, 5.557, 23.264]]}, "structure_relaxed_in_r2scan": {"lattice_angstrom": [[7.693, 0.0, 0.0], [-3.846, 6.662, 0.0], [3.864, -2.196, 39.625]], "species": ["Ag", "Ag", "Ag", "Ag", "Ag", "Ag", "Ag", "Ag", "Sc", "Sc", "Si", "Si", "Si", "Si", "Si", "Si", "Si", "Si", "Si", "Si", "Si", "Si", "Si", "Si", "Si", "Si", "Si", "Si", "Si", "Si", "Si", "Si", "Si", "Si", "Si", "Si", "Si", "Si", "Si", "Si", "Si", "Si", "Si", "Si", "Si", "Si", "Si", "Si", "Si", "Si", "Si", "Si", "Si", "Si", "Si", "Si", "Si", "Si", "Si", "Si", "Si", "Si", "Si", "Si", "Si", "Si", "Si", "Si", "Si", "Si", "Si", "Si", "Si", "Si", "Sc", "Sc", "Ag", "Ag", "Ag", "Ag", "Ag", "Ag", "Ag", "Ag", "Sc", "Sc", "Ag", "Ag", "Ag", "Ag", "Ag", "Ag", "Ag", "Ag", "Sc", "Sc", "Ag", "Ag", "Ag", "Ag", "Ag", "Ag", "Ag", "Ag", "Sc", "Sc"], "cartesian_positions_angstrom": [[-1.14, 3.781, -15.719], [0.783, 0.45, -15.719], [-0.331, 6.464, -15.062], [1.592, 3.133, -15.062], [2.311, 5.766, -14.196], [4.234, 2.435, -14.196], [-0.728, 1.791, -13.784], [-2.651, 5.122, -13.784], [1.964, 1.126, -12.972], [0.041, 4.457, -12.972], [2.041, 5.599, -11.587], [3.964, 2.268, -11.587], [-1.925, 5.547, -11.339], [-0.002, 2.216, -11.339], [3.933, 0.032, -10.656], [2.01, 3.363, -10.656], [5.773, 3.333, -10.54], [3.85, 6.664, -10.54], [1.928, 3.33, -8.289], [0.004, 6.661, -8.289], [-1.916, 3.333, -8.199], [-3.839, 6.664, -8.199], [0.019, 4.45, -7.468], [1.942, 1.119, -7.468], [5.759, 1.104, -7.454], [3.836, 4.435, -7.454], [1.923, 1.11, -5.104], [0.0, 4.442, -5.104], [5.77, 1.11, -5.104], [3.846, 4.442, -5.104], [3.846, 2.221, -4.318], [1.923, 5.552, -4.318], [0.0, 2.221, -4.318], [-1.923, 5.552, -4.318], [3.846, 2.221, -1.963], [1.923, 5.552, -1.963], [0.0, 2.221, -1.963], [-1.923, 5.552, -1.963], [-1.923, 3.331, -1.178], [-3.846, 6.662, -1.178], [1.923, 3.331, -1.178], [0.0, 6.662, -1.178], [-1.923, 3.331, 1.178], [-3.846, 6.662, 1.178], [1.923, 3.331, 1.178], [0.0, 6.662, 1.178], [0.0, 4.442, 1.963], [1.923, 1.11, 1.963], [3.846, 4.442, 1.963], [5.77, 1.11, 1.963], [0.0, 4.442, 4.318], [1.923, 1.11, 4.318], [3.846, 4.442, 4.318], [5.77, 1.11, 4.318], [1.923, 5.552, 5.104], [3.846, 2.221, 5.104], [-1.923, 5.552, 5.104], [0.0, 2.221, 5.104], [0.008, 2.226, 7.454], [-1.916, 5.557, 7.454], [1.903, 5.543, 7.468], [3.826, 2.212, 7.468], [3.837, 6.66, 8.198], [5.76, 3.329, 8.198], [-0.008, 6.663, 8.288], [1.916, 3.332, 8.288], [-1.933, 3.327, 10.539], [-0.01, -0.004, 10.539], [-0.093, 6.63, 10.656], [1.83, 3.298, 10.656], [3.842, 4.445, 11.339], [5.765, 1.114, 11.339], [-0.125, 4.393, 11.586], [1.798, 1.062, 11.586], [1.873, 5.533, 12.971], [3.796, 2.202, 12.971], [4.563, 4.868, 13.784], [6.486, 1.536, 13.784], [-0.4, 4.223, 14.195], [1.523, 0.892, 14.195], [4.161, 0.192, 15.061], [2.238, 3.523, 15.061], [4.967, 2.873, 15.718], [3.044, 6.204, 15.718], [-0.01, 2.223, 16.37], [-1.934, 5.554, 16.37], [0.776, 4.906, 17.082], [2.699, 1.574, 17.082], [5.396, 0.907, 17.776], [3.473, 4.238, 17.776], [0.366, 0.219, 18.448], [-1.557, 3.55, 18.448], [1.134, 2.879, 19.099], [-0.79, 6.21, 19.099], [1.917, 5.557, 19.812], [3.84, 2.226, 19.812], [6.546, 1.573, 20.525], [4.623, 4.905, 20.525], [-0.378, 4.233, 21.176], [1.545, 0.902, 21.176], [2.286, 3.546, 21.848], [4.209, 0.215, 21.848], [3.062, 6.211, 22.542], [4.985, 2.88, 22.542], [0.005, 2.233, 23.254], [-1.918, 5.564, 23.254]]}}, {"contact_face": "(110)", "contact_strains_percent": [3.3, -2.1], "area_angstrom2": 76.9, "formula": "Ag48Sc19Si94", "electron_barrier_eV": 0.17, "hole_barrier_eV": 0.95, "interface_energy_J_per_m2": 0.38, "k_mesh": [4, 4, 1], "largest_force_eV_per_angstrom": 0.082, "relaxation_settled": true, "thickest_mixed_layer_angstrom": 1.3, "contact_atoms": 67, "contact_atoms_over_3.6_angstrom_from_the_semiconductors": 41, "structure_from_the_learned_potential": {"lattice_angstrom": [[-7.693, 0.0, 0.0], [1.923, -9.993, 0.0], [-1.396, 3.124, 39.933]], "species": ["Ag", "Ag", "Ag", "Ag", "Ag", "Ag", "Ag", "Ag", "Ag", "Ag", "Ag", "Ag", "Sc", "Sc", "Sc", "Si", "Si", "Si", "Si", "Si", "Si", "Sc", "Sc", "Si", "Si", "Si", "Si", "Si", "Si", "Si", "Si", "Si", "Si", "Si", "Si", "Si", "Si", "Si", "Si", "Si", "Si", "Si", "Si", "Si", "Si", "Si", "Si", "Si", "Si", "Si", "Si", "Si", "Si", "Si", "Si", "Si", "Si", "Si", "Si", "Si", "Si", "Si", "Si", "Si", "Si", "Si", "Si", "Si", "Si", "Si", "Si", "Si", "Si", "Si", "Si", "Si", "Si", "Si", "Si", "Si", "Si", "Si", "Si", "Si", "Si", "Si", "Si", "Si", "Si", "Si", "Si", "Si", "Si", "Si", "Si", "Si", "Si", "Si", "Si", "Si", "Si", "Si", "Si", "Si", "Si", "Si", "Si", "Sc", "Sc", "Si", "Si", "Si", "Si", "Sc", "Sc", "Sc", "Sc", "Ag", "Ag", "Ag", "Ag", "Ag", "Ag", "Ag", "Ag", "Ag", "Ag", "Ag", "Ag", "Ag", "Ag", "Ag", "Ag", "Sc", "Sc", "Sc", "Sc", "Ag", "Ag", "Ag", "Ag", "Ag", "Ag", "Ag", "Ag", "Ag", "Ag", "Ag", "Ag", "Ag", "Ag", "Ag", "Ag", "Sc", "Sc", "Sc", "Sc", "Ag", "Ag", "Ag", "Ag"], "cartesian_positions_angstrom": [[-1.396, -5.263, -17.523], [-5.676, -2.755, -17.431], [-4.64, -7.771, -17.374], [-2.342, -0.207, -17.321], [-0.764, -2.457, -16.548], [0.419, -7.597, -16.476], [-4.065, -5.089, -16.44], [-5.123, -0.081, -16.35], [0.808, -4.806, -15.97], [-2.333, -7.265, -15.784], [-3.503, -2.311, -15.607], [-5.793, -9.696, -15.081], [-1.01, -9.461, -14.42], [-1.69, -4.399, -14.373], [-6.473, -2.419, -14.408], [-1.405, -1.693, -13.958], [-4.488, -4.365, -13.925], [-3.576, -9.953, -13.677], [1.043, -7.714, -13.657], [0.945, -5.308, -13.575], [-1.22, -6.899, -13.523], [-4.016, -7.075, -13.455], [-3.813, -2.085, -12.689], [-3.842, -4.516, -11.523], [-1.746, -1.091, -11.525], [-5.835, -0.958, -11.457], [0.125, -4.482, -11.475], [-1.896, -7.722, -11.39], [-5.899, -7.807, -11.358], [-1.868, -3.368, -10.736], [-1.86, -9.972, -10.654], [-5.724, -3.268, -10.654], [-3.9, -6.697, -10.611], [-5.77, -9.964, -10.498], [-0.019, -6.607, -10.465], [-1.917, -3.344, -8.326], [-3.819, -0.008, -8.276], [-5.738, -3.304, -8.276], [-3.862, -6.669, -8.24], [-0.006, -0.019, -8.172], [-0.005, -6.648, -8.156], [-3.816, -2.219, -7.481], [0.002, -2.254, -7.47], [-3.828, -8.898, -7.47], [-1.94, -5.539, -7.461], [-5.766, -5.525, -7.46], [-0.003, -8.882, -7.441], [0.0, -2.221, -5.104], [0.0, -8.883, -5.104], [-3.846, -2.221, -5.104], [-3.846, -8.883, -5.104], [-5.77, -5.552, -5.104], [-1.923, -5.552, -5.104], [-5.77, -1.11, -4.318], [-5.77, -7.773, -4.318], [-1.923, -1.11, -4.318], [-1.923, -7.773, -4.318], [-3.846, -4.442, -4.318], [0.0, -4.442, -4.318], [-5.77, -1.11, -1.963], [-5.77, -7.773, -1.963], [-1.923, -1.11, -1.963], [-1.923, -7.773, -1.963], [-3.846, -4.442, -1.963], [0.0, -4.442, -1.963], [-3.846, 0.0, -1.178], [-3.846, -6.662, -1.178], [0.0, 0.0, -1.178], [0.0, -6.662, -1.178], [-1.923, -3.331, -1.178], [-5.77, -3.331, -1.178], [-3.846, 0.0, 1.178], [-3.846, -6.662, 1.178], [0.0, 0.0, 1.178], [0.0, -6.662, 1.178], [-1.923, -3.331, 1.178], [-5.77, -3.331, 1.178], [0.0, -8.883, 1.963], [-1.923, -5.552, 1.963], [-3.846, -8.883, 1.963], [-5.77, -5.552, 1.963], [0.0, -2.221, 1.963], [-3.846, -2.221, 1.963], [0.0, -8.883, 4.318], [-1.923, -5.552, 4.318], [-3.846, -8.883, 4.318], [-5.77, -5.552, 4.318], [0.0, -2.221, 4.318], [-3.846, -2.221, 4.318], [-5.77, -7.773, 5.104], [0.0, -4.442, 5.104], [-1.923, -7.773, 5.104], [-3.846, -4.442, 5.104], [-5.77, -1.11, 5.104], [-1.923, -1.11, 5.104], [-5.783, -1.069, 7.405], [-1.911, -7.753, 7.425], [-3.807, -4.607, 7.456], [-1.87, -1.161, 7.466], [-5.814, -7.709, 7.54], [0.06, -4.475, 7.519], [-3.815, -0.008, 8.074], [-5.541, -3.258, 8.221], [-2.01, -3.396, 8.317], [-5.752, -9.914, 8.383], [-3.797, -6.8, 8.46], [-0.108, -6.677, 8.52], [0.09, -2.341, 9.461], [-5.706, -5.432, 9.702], [-2.447, -9.773, 10.274], [-2.209, -2.965, 10.73], [-6.647, -0.182, 10.792], [-1.128, -7.93, 10.881], [-1.72, -0.263, 11.242], [-0.797, -5.291, 11.137], [-4.872, -2.443, 11.199], [-3.85, -7.542, 11.261], [1.052, -7.403, 12.187], [-3.435, -4.824, 12.205], [0.012, -2.46, 12.33], [-2.374, -9.884, 12.76], [-6.133, -4.702, 12.854], [-5.166, -9.597, 13.28], [-1.788, -7.066, 13.3], [-2.72, -2.158, 13.319], [-4.535, -6.837, 14.112], [-1.137, -4.422, 14.111], [-5.512, -1.97, 14.156], [-0.116, -9.322, 14.221], [-2.965, -9.034, 15.242], [0.458, -6.612, 15.043], [-3.907, -4.149, 15.026], [-0.521, -1.619, 15.086], [-2.304, -6.341, 16.038], [-6.637, -3.921, 15.931], [-3.291, -1.35, 15.997], [-5.668, -8.85, 16.078], [-5.05, -6.127, 16.938], [-1.686, -3.618, 16.897], [-6.02, -1.154, 16.942], [-0.719, -8.6, 17.001], [-3.464, -8.344, 17.951], [-0.092, -5.873, 17.856], [-4.422, -3.395, 17.815], [-1.065, -0.876, 17.864], [-2.833, -5.619, 18.81], [0.532, -3.142, 18.732], [-3.804, -0.62, 18.803], [1.474, -8.087, 18.867], [-1.253, -7.852, 19.793], [-5.577, -5.372, 19.711], [-2.218, -2.876, 19.656], [-6.54, -0.354, 19.697], [-0.606, -5.132, 20.655], [-4.961, -2.645, 20.624], [-1.571, -0.131, 20.659], [-4.011, -7.603, 20.735], [-3.345, -4.902, 21.544], [0.034, -2.443, 21.452], [-2.43, -9.883, 21.58], [0.929, -7.332, 21.707]]}, "structure_relaxed_in_r2scan": {"lattice_angstrom": [[-7.693, 0.0, 0.0], [1.923, -9.993, 0.0], [-1.38, 3.125, 39.922]], "species": ["Ag", "Ag", "Ag", "Ag", "Ag", "Ag", "Ag", "Ag", "Ag", "Ag", "Ag", "Ag", "Sc", "Sc", "Sc", "Si", "Si", "Si", "Si", "Si", "Si", "Sc", "Sc", "Si", "Si", "Si", "Si", "Si", "Si", "Si", "Si", "Si", "Si", "Si", "Si", "Si", "Si", "Si", "Si", "Si", "Si", "Si", "Si", "Si", "Si", "Si", "Si", "Si", "Si", "Si", "Si", "Si", "Si", "Si", "Si", "Si", "Si", "Si", "Si", "Si", "Si", "Si", "Si", "Si", "Si", "Si", "Si", "Si", "Si", "Si", "Si", "Si", "Si", "Si", "Si", "Si", "Si", "Si", "Si", "Si", "Si", "Si", "Si", "Si", "Si", "Si", "Si", "Si", "Si", "Si", "Si", "Si", "Si", "Si", "Si", "Si", "Si", "Si", "Si", "Si", "Si", "Si", "Si", "Si", "Si", "Si", "Si", "Sc", "Sc", "Si", "Si", "Si", "Si", "Sc", "Sc", "Sc", "Sc", "Ag", "Ag", "Ag", "Ag", "Ag", "Ag", "Ag", "Ag", "Ag", "Ag", "Ag", "Ag", "Ag", "Ag", "Ag", "Ag", "Sc", "Sc", "Sc", "Sc", "Ag", "Ag", "Ag", "Ag", "Ag", "Ag", "Ag", "Ag", "Ag", "Ag", "Ag", "Ag", "Ag", "Ag", "Ag", "Ag", "Sc", "Sc", "Sc", "Sc", "Ag", "Ag", "Ag", "Ag"], "cartesian_positions_angstrom": [[-1.412, -5.274, -17.521], [-5.679, -2.781, -17.456], [-4.669, -7.779, -17.386], [-2.342, -0.221, -17.37], [-0.776, -2.471, -16.567], [0.391, -7.595, -16.506], [-4.061, -5.107, -16.411], [-5.148, -0.103, -16.384], [0.788, -4.809, -15.951], [-2.366, -7.295, -15.775], [-3.508, -2.296, -15.636], [-5.801, -9.693, -15.1], [-1.001, -9.477, -14.533], [-1.742, -4.423, -14.454], [-6.468, -2.377, -14.511], [-1.403, -1.704, -13.944], [-4.523, -4.345, -13.913], [-3.562, -9.879, -13.688], [1.035, -7.744, -13.621], [0.917, -5.311, -13.556], [-1.216, -6.9, -13.547], [-4.038, -7.068, -13.471], [-3.844, -2.06, -12.683], [-3.848, -4.502, -11.515], [-1.754, -1.109, -11.508], [-5.831, -0.93, -11.464], [0.137, -4.475, -11.444], [-1.896, -7.721, -11.402], [-5.913, -7.81, -11.335], [-1.871, -3.387, -10.734], [-1.849, -9.962, -10.66], [-5.716, -3.259, -10.641], [-3.904, -6.686, -10.61], [-5.774, -9.969, -10.498], [-0.031, -6.599, -10.454], [-1.911, -3.346, -8.33], [-3.813, -0.01, -8.288], [-5.729, -3.302, -8.278], [-3.859, -6.67, -8.243], [-0.002, -0.022, -8.173], [-0.002, -6.65, -8.148], [-3.809, -2.218, -7.474], [0.007, -2.256, -7.468], [-3.822, -8.9, -7.472], [-1.939, -5.538, -7.458], [-5.76, -5.522, -7.458], [-0.001, -8.884, -7.44], [0.0, -2.221, -5.104], [0.0, -8.883, -5.104], [-3.846, -2.221, -5.104], [-3.846, -8.883, -5.104], [-5.77, -5.552, -5.104], [-1.923, -5.552, -5.104], [-5.77, -1.11, -4.318], [-5.77, -7.773, -4.318], [-1.923, -1.11, -4.318], [-1.923, -7.773, -4.318], [-3.846, -4.442, -4.318], [0.0, -4.442, -4.318], [-5.77, -1.11, -1.963], [-5.77, -7.773, -1.963], [-1.923, -1.11, -1.963], [-1.923, -7.773, -1.963], [-3.846, -4.442, -1.963], [0.0, -4.442, -1.963], [-3.846, 0.0, -1.178], [-3.846, -6.662, -1.178], [0.0, 0.0, -1.178], [0.0, -6.662, -1.178], [-1.923, -3.331, -1.178], [-5.77, -3.331, -1.178], [-3.846, 0.0, 1.178], [-3.846, -6.662, 1.178], [0.0, 0.0, 1.178], [0.0, -6.662, 1.178], [-1.923, -3.331, 1.178], [-5.77, -3.331, 1.178], [0.0, -8.883, 1.963], [-1.923, -5.552, 1.963], [-3.846, -8.883, 1.963], [-5.77, -5.552, 1.963], [0.0, -2.221, 1.963], [-3.846, -2.221, 1.963], [0.0, -8.883, 4.318], [-1.923, -5.552, 4.318], [-3.846, -8.883, 4.318], [-5.77, -5.552, 4.318], [0.0, -2.221, 4.318], [-3.846, -2.221, 4.318], [-5.77, -7.773, 5.104], [0.0, -4.442, 5.104], [-1.923, -7.773, 5.104], [-3.846, -4.442, 5.104], [-5.77, -1.11, 5.104], [-1.923, -1.11, 5.104], [-5.808, -1.053, 7.406], [-1.901, -7.748, 7.429], [-3.807, -4.611, 7.448], [-1.901, -1.164, 7.46], [-5.819, -7.708, 7.536], [0.067, -4.488, 7.501], [-3.842, -0.003, 8.076], [-5.556, -3.254, 8.187], [-2.001, -3.418, 8.298], [-5.806, -9.908, 8.39], [-3.796, -6.823, 8.48], [-0.11, -6.673, 8.54], [0.075, -2.348, 9.428], [-5.696, -5.418, 9.691], [-2.415, -9.722, 10.293], [-2.248, -2.946, 10.716], [-6.631, -0.174, 10.744], [-1.07, -7.859, 10.771], [-1.702, -0.209, 11.343], [-0.719, -5.228, 11.203], [-4.904, -2.431, 11.216], [-3.843, -7.572, 11.308], [1.047, -7.369, 12.219], [-3.419, -4.819, 12.182], [0.001, -2.463, 12.32], [-2.365, -9.91, 12.758], [-6.095, -4.666, 12.944], [-5.163, -9.579, 13.256], [-1.757, -7.073, 13.27], [-2.732, -2.178, 13.328], [-4.509, -6.841, 14.132], [-1.137, -4.421, 14.129], [-5.52, -1.968, 14.173], [-0.112, -9.319, 14.244], [-2.955, -9.05, 15.225], [0.475, -6.61, 15.038], [-3.908, -4.158, 15.037], [-0.522, -1.634, 15.066], [-2.291, -6.364, 16.031], [-6.641, -3.916, 15.95], [-3.29, -1.367, 16.005], [-5.655, -8.849, 16.08], [-5.038, -6.125, 16.95], [-1.684, -3.638, 16.909], [-6.012, -1.152, 16.947], [-0.704, -8.618, 17.005], [-3.462, -8.354, 17.928], [-0.088, -5.883, 17.839], [-4.423, -3.388, 17.818], [-1.064, -0.884, 17.836], [-2.842, -5.616, 18.806], [0.526, -3.137, 18.737], [-3.81, -0.62, 18.806], [1.474, -8.086, 18.858], [-1.261, -7.852, 19.757], [-5.58, -5.373, 19.7], [-2.226, -2.866, 19.65], [-6.549, -0.362, 19.676], [-0.603, -5.125, 20.622], [-4.984, -2.643, 20.622], [-1.572, -0.127, 20.633], [-4.016, -7.615, 20.717], [-3.338, -4.903, 21.538], [0.025, -2.44, 21.463], [-2.425, -9.885, 21.573], [0.929, -7.338, 21.695]]}}, {"contact_face": "(110)", "contact_strains_percent": [3.3, -2.1], "area_angstrom2": 76.9, "formula": "Ag48Sc19Si94", "electron_barrier_eV": 0.32, "hole_barrier_eV": 0.8, "interface_energy_J_per_m2": 0.5, "rough_electron_barriers_at_the_semiconductors_upper_and_lower_faces_from_the_field_in_its_middle_eV": [0.21, 0.42], "depth_of_the_deepest_atom_whose_bonding_differs_from_the_bulks_angstrom": 4.0, "k_mesh": [4, 4, 1], "largest_force_eV_per_angstrom": 0.068, "relaxation_settled": true, "thickest_mixed_layer_angstrom": 1.5, "contact_atoms": 67, "contact_atoms_over_3.6_angstrom_from_the_semiconductors": 40, "structure_from_the_learned_potential": {"lattice_angstrom": [[-7.693, 0.0, 0.0], [1.923, -9.993, 0.0], [-0.941, -0.309, 40.066]], "species": ["Ag", "Ag", "Ag", "Ag", "Ag", "Ag", "Ag", "Ag", "Ag", "Ag", "Ag", "Ag", "Si", "Si", "Sc", "Sc", "Si", "Si", "Sc", "Si", "Sc", "Si", "Sc", "Si", "Si", "Si", "Si", "Si", "Si", "Si", "Si", "Si", "Si", "Si", "Si", "Si", "Si", "Si", "Si", "Si", "Si", "Si", "Si", "Si", "Si", "Si", "Si", "Si", "Si", "Si", "Si", "Si", "Si", "Si", "Si", "Si", "Si", "Si", "Si", "Si", "Si", "Si", "Si", "Si", "Si", "Si", "Si", "Si", "Si", "Si", "Si", "Si", "Si", "Si", "Si", "Si", "Si", "Si", "Si", "Si", "Si", "Si", "Si", "Si", "Si", "Si", "Si", "Si", "Si", "Si", "Si", "Si", "Si", "Si", "Si", "Si", "Si", "Si", "Si", "Si", "Si", "Si", "Si", "Si", "Si", "Si", "Si", "Sc", "Sc", "Sc", "Si", "Si", "Si", "Sc", "Si", "Sc", "Sc", "Ag", "Ag", "Ag", "Ag", "Ag", "Ag", "Ag", "Ag", "Ag", "Ag", "Ag", "Ag", "Ag", "Ag", "Ag", "Ag", "Sc", "Sc", "Sc", "Sc", "Ag", "Ag", "Ag", "Ag", "Ag", "Ag", "Ag", "Ag", "Ag", "Ag", "Ag", "Ag", "Ag", "Ag", "Ag", "Ag", "Sc", "Sc", "Sc", "Sc", "Ag", "Ag", "Ag", "Ag"], "cartesian_positions_angstrom": [[-0.502, -1.944, -17.637], [-3.058, -9.498, -17.602], [0.371, -6.918, -17.548], [-3.895, -4.447, -17.466], [-5.522, -2.111, -16.689], [-0.233, -9.651, -16.641], [-1.171, -4.664, -16.648], [-4.76, -7.268, -16.459], [-1.949, -7.552, -16.068], [-2.592, -2.314, -15.914], [-6.143, -4.851, -15.858], [-7.169, -0.06, -15.718], [-4.528, -3.219, -14.61], [-1.819, -5.758, -14.38], [-4.291, -0.499, -14.233], [0.469, -7.823, -14.258], [-1.538, -0.76, -14.01], [-4.531, -8.475, -13.951], [-6.868, -2.266, -13.808], [0.254, -5.0, -13.676], [-4.502, -5.759, -13.591], [-2.344, -7.851, -13.489], [-2.145, -3.388, -13.282], [-5.681, -1.062, -11.584], [-1.87, -1.044, -11.575], [-5.691, -7.803, -11.555], [0.079, -4.423, -11.364], [-3.802, -4.44, -11.307], [-1.883, -7.769, -11.216], [-7.606, -0.012, -10.679], [0.099, -6.673, -10.612], [-5.7, -3.244, -10.615], [-3.796, -0.032, -10.602], [-1.878, -3.286, -10.563], [-3.839, -6.66, -10.539], [-7.684, 0.007, -8.298], [0.015, -6.673, -8.249], [-5.78, -3.311, -8.257], [-3.832, -0.018, -8.245], [-1.909, -3.312, -8.215], [-3.88, -6.664, -8.201], [-1.922, -5.561, -7.478], [0.014, -8.891, -7.468], [-3.843, -8.897, -7.466], [-3.855, -2.224, -7.455], [0.013, -2.194, -7.456], [-5.788, -5.532, -7.451], [0.0, -2.221, -5.104], [0.0, -8.883, -5.104], [-3.846, -2.221, -5.104], [-3.846, -8.883, -5.104], [-5.77, -5.552, -5.104], [-1.923, -5.552, -5.104], [-5.77, -1.11, -4.318], [-5.77, -7.773, -4.318], [-1.923, -1.11, -4.318], [-1.923, -7.773, -4.318], [-3.846, -4.442, -4.318], [0.0, -4.442, -4.318], [-5.77, -1.11, -1.963], [-5.77, -7.773, -1.963], [-1.923, -1.11, -1.963], [-1.923, -7.773, -1.963], [-3.846, -4.442, -1.963], [0.0, -4.442, -1.963], [-3.846, 0.0, -1.178], [-3.846, -6.662, -1.178], [0.0, 0.0, -1.178], [0.0, -6.662, -1.178], [-1.923, -3.331, -1.178], [-5.77, -3.331, -1.178], [-3.846, 0.0, 1.178], [-3.846, -6.662, 1.178], [0.0, 0.0, 1.178], [0.0, -6.662, 1.178], [-1.923, -3.331, 1.178], [-5.77, -3.331, 1.178], [0.0, -8.883, 1.963], [-1.923, -5.552, 1.963], [-3.846, -8.883, 1.963], [-5.77, -5.552, 1.963], [0.0, -2.221, 1.963], [-3.846, -2.221, 1.963], [0.0, -8.883, 4.318], [-1.923, -5.552, 4.318], [-3.846, -8.883, 4.318], [-5.77, -5.552, 4.318], [0.0, -2.221, 4.318], [-3.846, -2.221, 4.318], [-5.77, -7.773, 5.104], [0.0, -4.442, 5.104], [-1.923, -7.773, 5.104], [-3.846, -4.442, 5.104], [-5.77, -1.11, 5.104], [-1.923, -1.11, 5.104], [-0.051, -4.648, 7.42], [-1.991, -7.718, 7.438], [-5.81, -1.212, 7.465], [-1.889, -1.111, 7.474], [-3.838, -4.484, 7.455], [-5.729, -7.798, 7.505], [-1.974, -9.93, 8.224], [-5.916, -3.529, 8.264], [-1.803, -3.394, 8.279], [-7.602, -0.02, 8.369], [0.007, -6.805, 8.4], [-3.87, -6.598, 8.477], [-3.941, -2.328, 9.342], [0.069, -10.013, 10.268], [-1.933, -7.668, 10.194], [-4.691, -8.99, 10.697], [-1.63, -2.692, 10.63], [-5.574, -4.088, 10.648], [-6.123, -6.733, 10.814], [-4.565, -0.147, 10.805], [-3.048, -4.944, 10.885], [-6.837, -1.721, 10.979], [-0.154, -4.5, 11.93], [-4.11, -2.271, 12.242], [-3.516, -7.213, 12.495], [1.225, -9.317, 12.578], [-0.616, -7.173, 12.886], [-5.037, -4.86, 13.165], [-1.406, -2.191, 13.177], [-3.803, -9.935, 13.256], [-2.219, -5.03, 13.968], [-1.126, -9.975, 14.015], [-6.454, -2.554, 14.099], [-5.57, -7.436, 14.305], [-0.33, -0.297, 15.127], [-3.718, -2.752, 14.994], [0.48, -5.249, 14.967], [-2.763, -7.797, 15.103], [-1.009, -3.028, 15.95], [-4.366, -5.46, 15.967], [-0.068, -8.025, 15.957], [-5.277, -0.524, 16.004], [-5.958, -3.25, 16.903], [-1.639, -5.745, 16.879], [-4.99, -8.243, 16.968], [-2.569, -0.751, 16.907], [0.162, -1.014, 17.828], [-3.222, -3.484, 17.82], [1.1, -6.002, 17.819], [-2.242, -8.498, 17.869], [-0.474, -3.771, 18.747], [-3.841, -6.241, 18.747], [0.485, -8.755, 18.787], [-4.782, -1.254, 18.772], [-2.054, -1.501, 19.664], [-5.416, -4.029, 19.694], [-1.09, -6.51, 19.682], [-4.474, -9.012, 19.686], [-2.667, -4.244, 20.626], [-6.052, -6.756, 20.688], [-1.742, -9.237, 20.684], [-6.999, -1.759, 20.564], [0.084, -4.491, 21.52], [-3.351, -6.953, 21.476], [1.006, -9.502, 21.565], [-4.25, -2.0, 21.51]]}, "structure_relaxed_in_r2scan": {"lattice_angstrom": [[-7.693, 0.0, 0.0], [1.923, -9.993, 0.0], [-0.91, -0.271, 40.068]], "species": ["Ag", "Ag", "Ag", "Ag", "Ag", "Ag", "Ag", "Ag", "Ag", "Ag", "Ag", "Ag", "Si", "Si", "Sc", "Sc", "Si", "Si", "Sc", "Si", "Sc", "Si", "Sc", "Si", "Si", "Si", "Si", "Si", "Si", "Si", "Si", "Si", "Si", "Si", "Si", "Si", "Si", "Si", "Si", "Si", "Si", "Si", "Si", "Si", "Si", "Si", "Si", "Si", "Si", "Si", "Si", "Si", "Si", "Si", "Si", "Si", "Si", "Si", "Si", "Si", "Si", "Si", "Si", "Si", "Si", "Si", "Si", "Si", "Si", "Si", "Si", "Si", "Si", "Si", "Si", "Si", "Si", "Si", "Si", "Si", "Si", "Si", "Si", "Si", "Si", "Si", "Si", "Si", "Si", "Si", "Si", "Si", "Si", "Si", "Si", "Si", "Si", "Si", "Si", "Si", "Si", "Si", "Si", "Si", "Si", "Si", "Si", "Sc", "Sc", "Sc", "Si", "Si", "Si", "Sc", "Si", "Sc", "Sc", "Ag", "Ag", "Ag", "Ag", "Ag", "Ag", "Ag", "Ag", "Ag", "Ag", "Ag", "Ag", "Ag", "Ag", "Ag", "Ag", "Sc", "Sc", "Sc", "Sc", "Ag", "Ag", "Ag", "Ag", "Ag", "Ag", "Ag", "Ag", "Ag", "Ag", "Ag", "Ag", "Ag", "Ag", "Ag", "Ag", "Sc", "Sc", "Sc", "Sc", "Ag", "Ag", "Ag", "Ag"], "cartesian_positions_angstrom": [[-0.508, -1.975, -17.658], [-3.058, -9.533, -17.596], [0.36, -6.949, -17.547], [-3.938, -4.483, -17.52], [-5.534, -2.136, -16.684], [-0.254, -9.668, -16.646], [-1.2, -4.698, -16.67], [-4.772, -7.233, -16.466], [-1.961, -7.568, -16.064], [-2.588, -2.34, -15.945], [-6.178, -4.835, -15.849], [-7.213, -0.071, -15.738], [-4.497, -3.239, -14.604], [-1.733, -5.77, -14.373], [-4.304, -0.482, -14.321], [0.48, -7.825, -14.308], [-1.559, -0.786, -14.001], [-4.47, -8.457, -14.079], [-6.856, -2.301, -13.901], [0.31, -5.022, -13.619], [-4.466, -5.759, -13.615], [-2.325, -7.848, -13.492], [-2.153, -3.396, -13.3], [-5.699, -1.072, -11.619], [-1.853, -1.028, -11.578], [-5.742, -7.773, -11.595], [0.09, -4.432, -11.332], [-3.788, -4.428, -11.307], [-1.913, -7.754, -11.205], [-7.604, 0.018, -10.693], [0.08, -6.666, -10.579], [-5.693, -3.241, -10.607], [-3.808, -0.035, -10.63], [-1.861, -3.275, -10.555], [-3.879, -6.654, -10.55], [-7.682, 0.016, -8.308], [0.002, -6.672, -8.228], [-5.774, -3.305, -8.253], [-3.836, -0.016, -8.26], [-1.904, -3.3, -8.208], [-3.888, -6.664, -8.205], [-1.932, -5.551, -7.478], [0.011, -8.895, -7.467], [-3.843, -8.894, -7.465], [-3.852, -2.218, -7.451], [0.017, -2.184, -7.456], [-5.793, -5.525, -7.449], [0.0, -2.221, -5.104], [0.0, -8.883, -5.104], [-3.846, -2.221, -5.104], [-3.846, -8.883, -5.104], [-5.77, -5.552, -5.104], [-1.923, -5.552, -5.104], [-5.77, -1.11, -4.318], [-5.77, -7.773, -4.318], [-1.923, -1.11, -4.318], [-1.923, -7.773, -4.318], [-3.846, -4.442, -4.318], [0.0, -4.442, -4.318], [-5.77, -1.11, -1.963], [-5.77, -7.773, -1.963], [-1.923, -1.11, -1.963], [-1.923, -7.773, -1.963], [-3.846, -4.442, -1.963], [0.0, -4.442, -1.963], [-3.846, 0.0, -1.178], [-3.846, -6.662, -1.178], [0.0, 0.0, -1.178], [0.0, -6.662, -1.178], [-1.923, -3.331, -1.178], [-5.77, -3.331, -1.178], [-3.846, 0.0, 1.178], [-3.846, -6.662, 1.178], [0.0, 0.0, 1.178], [0.0, -6.662, 1.178], [-1.923, -3.331, 1.178], [-5.77, -3.331, 1.178], [0.0, -8.883, 1.963], [-1.923, -5.552, 1.963], [-3.846, -8.883, 1.963], [-5.77, -5.552, 1.963], [0.0, -2.221, 1.963], [-3.846, -2.221, 1.963], [0.0, -8.883, 4.318], [-1.923, -5.552, 4.318], [-3.846, -8.883, 4.318], [-5.77, -5.552, 4.318], [0.0, -2.221, 4.318], [-3.846, -2.221, 4.318], [-5.77, -7.773, 5.104], [0.0, -4.442, 5.104], [-1.923, -7.773, 5.104], [-3.846, -4.442, 5.104], [-5.77, -1.11, 5.104], [-1.923, -1.11, 5.104], [-0.041, -4.659, 7.438], [-1.96, -7.702, 7.426], [-5.789, -1.198, 7.454], [-1.874, -1.138, 7.461], [-3.847, -4.519, 7.438], [-5.724, -7.81, 7.501], [-1.934, -9.908, 8.195], [-5.895, -3.53, 8.249], [-1.839, -3.419, 8.248], [-7.584, -0.046, 8.36], [0.029, -6.813, 8.457], [-3.861, -6.609, 8.488], [-3.936, -2.316, 9.32], [0.059, -9.98, 10.234], [-1.975, -7.704, 10.216], [-4.671, -8.96, 10.708], [-1.664, -2.664, 10.632], [-5.558, -4.102, 10.642], [-6.194, -6.758, 11.012], [-4.6, -0.19, 10.798], [-3.018, -4.95, 10.979], [-6.88, -1.756, 11.147], [-0.172, -4.506, 11.948], [-4.135, -2.259, 12.317], [-3.525, -7.194, 12.536], [1.232, -9.393, 12.564], [-0.672, -7.222, 12.917], [-5.047, -4.844, 13.187], [-1.43, -2.206, 13.206], [-3.788, -9.912, 13.29], [-2.218, -5.015, 14.008], [-1.125, -9.958, 14.063], [-6.472, -2.554, 14.132], [-5.633, -7.432, 14.259], [-0.331, -0.286, 15.131], [-3.73, -2.76, 15.028], [0.472, -5.234, 14.978], [-2.788, -7.792, 15.135], [-1.02, -3.014, 15.985], [-4.401, -5.458, 15.98], [-0.084, -7.993, 15.98], [-5.284, -0.522, 16.03], [-5.973, -3.245, 16.933], [-1.66, -5.737, 16.908], [-5.0, -8.238, 16.961], [-2.571, -0.738, 16.935], [0.162, -1.006, 17.827], [-3.229, -3.48, 17.818], [1.086, -5.995, 17.816], [-2.249, -8.5, 17.873], [-0.477, -3.773, 18.753], [-3.846, -6.249, 18.752], [0.492, -8.75, 18.792], [-4.773, -1.256, 18.787], [-2.041, -1.502, 19.66], [-5.415, -4.032, 19.678], [-1.097, -6.519, 19.682], [-4.462, -9.021, 19.686], [-2.665, -4.239, 20.604], [-6.061, -6.76, 20.664], [-1.719, -9.247, 20.689], [-6.989, -1.767, 20.557], [0.075, -4.501, 21.517], [-3.362, -6.973, 21.48], [1.029, -9.489, 21.575], [-4.24, -1.995, 21.512]]}}], "notes_on_the_results": {"notes": ["the search could add or remove atoms at the chemical potentials given, as if from a reservoir, and the interface energy includes what that gained; had the two crystals been their only source, with pure elements left over, the same cells would give 0.71 J/m², or less if those elements reacted in turn"]}, "run_times": ["structure search with the learned potential PET-MAD, 6 runs (106 to 161 atoms): 492 to 1,171 s each on 16 vCPUs (AMD EPYC, Intel Xeon).", "r²SCAN relaxation in our DFT code, 4 runs (106 to 161 atoms): 50 to 148 s each on 16 vCPUs (AMD EPYC).", "r²SCAN single point in our DFT code (106 atoms): 472 s on 16 vCPUs (Intel Xeon).", "r²SCAN single point in our DFT code, 3 runs (106 to 161 atoms): 111 to 262 s each on 16 vCPUs (AMD EPYC, Intel Xeon)."]}